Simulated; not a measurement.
{"formula": "Sr6Sn2NF", "space_group": "Fm-3m", "property": "effective masses", "method": {"name": "r²SCAN+rVV10 without spin–orbit coupling or phonons, as the bare bands' conductivity masses, averaged over each edge's carriers at 300 K", "program": "The DFT code and BoltzTraP2 26.3.1"}, "notes": ["The distance to the next band is the least at one k-point, among the states within 0.1 eV of the edge.", "Spin–orbit coupling on its heavy atoms can change the masses markedly.", "The remaining notes are on the crystal's structure and ground state.", "The ground state's two gaps alone don't show whether spin–orbit coupling has inverted the bands.", "With spin–orbit coupling a gap in r²SCAN+rVV10 is usually too narrow, unless the bands are inverted, so it needn't be nearer the real one than the gap without."], "caution": "Some of these results are doubtful; see the notes after them.", "structure": {"cell": {"a": 10.383}, "sites": [["Sr", "24e", 0.2422, 0, 0], ["Sn", "8c", 0.25, 0.25, 0.25], ["N", "4a", 0, 0, 0], ["F", "4b", 0.5, 0.5, 0.5]], "relaxed_in": "r²SCAN+rVV10", "starting_structure": "a calculated one from the Materials Project"}, "values": {"electron_mass_mₑ": 0.089, "electron_density_of_states_mass_mₑ": 0.22, "effective_density_of_conduction_states_at_300_K_per_cm3": 2.6e+18, "conduction_bottom_at": "Γ", "distance_to_the_next_conduction_band_eV": 0.0, "hole_mass_mₑ": 0.095, "hole_density_of_states_mass_mₑ": 0.32, "effective_density_of_valence_states_at_300_K_per_cm3": 4.6e+18, "valence_top_at": "Γ", "distance_to_the_next_valence_band_eV": 0.0}, "ground_state": {"method": "r²SCAN+rVV10", "program": "dft", "energy_above_hull_meV_per_atom": 0, "magnetic_order": "none"}, "notes_on_the_results": {"notes": ["Two bands meet at the conduction bottom.", "Three bands meet at the valence top.", "Spin–orbit coupling may invert these bands, which would make these masses false.", "The remaining notes are on the crystal's structure and ground state.", "In r²SCAN+rVV10, a gap as narrow as this crystal's is often half the real one, or less."], "on_the_method": {"known_error": "Spin–orbit coupling takes much of this crystal's gap, so these masses can be far off, which our tests don't cover."}}, "run_times": {"this_property": ["r²SCAN+rVV10 single point with band energies, 3 runs (10 atoms, 5×5×5 k-mesh): from 11 s (bands at 16 k-points) to 17 s (bands at 42 k-points) on 4 vCPUs (AMD EPYC), summing to 43 s.", "r²SCAN+rVV10 single point with band energies, 3 runs (10 atoms, 5×5×5 k-mesh): from 10 s (bands at 320 k-points) to 13 s (bands at 103 k-points) on 16 vCPUs (AMD EPYC), summing to 35 s.", "BoltzTraP2, band interpolation and Boltzmann transport (10 atoms, 5 bands, 180 irreducible k-points): 5 s on 4 vCPUs (Intel Xeon).", "Together these used 13 vCPU-minutes."]}}